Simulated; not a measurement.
{"formula": "Na2Cu2ZrS4", "space_group": "C2/m", "property": "lattice thermal conductivity", "of": {"temperature_K": 300}, "method": {"name": "the phonons' Boltzmann equation with three-phonon, four-phonon and isotope scattering, and wave-like tunnelling between branches, on forces from r²SCAN", "program": "The DFT code, phono3py 4.13 and FourPhonon 1.3, with our own scripts for the force constants", "known_error": "In our test of r²SCAN near 300 K on 7 crystals with such strongly damped phonons, it was typically a factor of 1.4 from the measured value, and mostly too low."}, "notes": ["The crystal is taken as perfectly ordered, and any mixing of its elements on one kind of site, as in a solid solution, would usually lower the conductivity, and greatly if their masses differ widely.", "The conductivity is a mean over directions, for the perfect lattice as it is at 0 K, whether or not that survives to this temperature.", "The force constants were fitted to the forces in 158 randomly displaced supercells, without the long-range forces of Born charges, for which the crystal's gap in r²SCAN is too narrow.", "The strongest bonds set the cubic forces' share, which says little of a loosely held atom.", "The carriers' medians are weighted by the heat that each mode carries, and that of the free path needn't be the product of the other two. These medians follow whichever modes still carry the heat, so more scattering can raise them.", "The carriers' speed along a direction is only its part that way, and the figures that name no direction are of the mean.", "Branches are counted from the lowest at each wavevector.", "The phonons' mesh has 1,050 wavevectors, and a listed mode's share of the heat is that of all its equivalent wavevectors together. The modes nearest Γ also stand for the longer waves that the mesh misses, so their shares, and those of the lowest frequencies, depend on the mesh. The four-phonon rates are sampled at random, so the lifetime and share of a mode that is scattered mostly that way can be far off.", "Tunnelling between branches is in the conductivity, and is left out of the shares of the heat and of the medians.", "An element's sites are numbered in the order in which the structure lists them.", "Wavevectors q are in the reciprocal axes of the conventional cell.", "The remaining notes are on the crystal's structure and ground state.", "r²SCAN puts Cu's and Ag's filled d levels too high, so such a compound's gap is typically 0.6 to 1.1 eV too narrow, and can close."], "caution": "Some of these results are doubtful; see the notes after them.", "values": {"conductivity_W_per_m_K": 1.8, "conductivity_by_axis_W_per_m_K": {"a": 1.8, "b": 2.7, "c": 1.1}, "principal_conductivities_W_per_m_K": [0.99, 1.8, 2.7], "isotopically_pure_conductivity_W_per_m_K": 1.8, "conductivity_in_100_nm_grains_W_per_m_K": 1.5, "conductivity_by_axis_within_one_100_nm_grain_W_per_m_K": {"a": 1.4, "b": 2.4, "c": 0.85}, "frequency_below_which_heat_is_carried_in_100_nm_grains_cm-1": {"50%": 55, "90%": 179}, "percent_of_heat_by_the_lowest_three_branches_in_100_nm_grains": 72, "lattice_thermal_diffusivity_mm2_per_s": 0.87, "isochoric_heat_capacity_MJ_per_m3_K": 2.08, "heat_carriers": {"median_free_path_nm": 12, "median_speed_km_per_s": 2.8, "median_lifetime_ps": 4.3, "percent_of_heat_capacity_that_carries_half_the_heat": 1.1}, "heat_carriers_along_the_best_direction": {"median_speed_km_per_s": 2.2, "median_lifetime_ps": 3.2, "percent_of_heat_capacity_that_carries_half_the_heat": 1.2}, "heat_carriers_along_the_worst_direction": {"median_speed_km_per_s": 2.0, "median_lifetime_ps": 6.5, "percent_of_heat_capacity_that_carries_half_the_heat": 0.24}, "frequency_below_which_heat_is_carried_cm-1": {"50%": 50, "90%": 155}, "percent_of_heat_by_frequency_cm-1": {"0 to 25": 7, "25 to 50": 43, "50 to 75": 26, "75 to 100": 8, "100 to 125": 3, "125 to 150": 3, "150 to 175": 2, "175 to 200": 1, "200 to 225": 1, "225 to 250": 2, "over 250": 4}, "percent_of_heat_by_branch": {"1": 19, "2": 30, "3": 27, "4": 5, "5": 1, "6": 1, "7 to 27": 17}, "modes_that_carry_the_most_heat": [{"branch": 3, "at": "q = (1/5, 0, 0)", "equivalent_wavevectors": 2, "frequency_cm-1": 29, "speed_km_per_s": 5.4, "lifetime_ps": 30, "percent_of_heat": 4.1}, {"branch": 3, "at": "q = (0, 1/15, 0)", "equivalent_wavevectors": 2, "frequency_cm-1": 33, "speed_km_per_s": 5.2, "lifetime_ps": 20, "percent_of_heat": 3.0}, {"branch": 2, "at": "q = (1/5, 1/15, 0)", "equivalent_wavevectors": 4, "frequency_cm-1": 28, "speed_km_per_s": 3.4, "lifetime_ps": 21, "percent_of_heat": 2.3}, {"branch": 3, "at": "q = (1/5, 1/15, 0)", "equivalent_wavevectors": 4, "frequency_cm-1": 39, "speed_km_per_s": 4.7, "lifetime_ps": 10, "percent_of_heat": 2.1}, {"branch": 3, "at": "q = (0, 0, 1/7)", "equivalent_wavevectors": 2, "frequency_cm-1": 33, "speed_km_per_s": 4.2, "lifetime_ps": 18, "percent_of_heat": 2.0}, {"branch": 2, "at": "q = (1/5, 0, −1/7)", "equivalent_wavevectors": 2, "frequency_cm-1": 23, "speed_km_per_s": 3.0, "lifetime_ps": 28, "percent_of_heat": 1.6}, {"branch": 3, "at": "q = (1/5, 1/15, −1/7)", "equivalent_wavevectors": 4, "frequency_cm-1": 38, "speed_km_per_s": 4.5, "lifetime_ps": 7.7, "percent_of_heat": 1.6}, {"branch": 2, "at": "q = (0, 1/15, 1/7)", "equivalent_wavevectors": 4, "frequency_cm-1": 29, "speed_km_per_s": 2.9, "lifetime_ps": 20, "percent_of_heat": 1.6}], "heat_capacity_weighted_anharmonic_linewidth_percent_of_frequency": 5.1, "cubic_forces_at_classical_thermal_displacements_percent_of_harmonic": 23, "four_phonon_percent_of_heat_carrying_phonons_scattering": 18, "tunnelling_percent_of_conductivity": 14}, "structure": {"cell": {"a": 13.676, "b": 3.728, "c": 7.068, "beta": 112.45}, "sites": [["Na", "4i", 0.138, 0, 0.5591], ["Cu", "4i", 0.32, 0, 0.0116], ["Zr", "2a", 0, 0, 0], ["S", "4i", 0.2045, 0, 0.2008], ["S", "4i", 0.4891, 0, 0.2469]], "relaxed_in": "r²SCAN", "starting_structure": "a calculated one from the Materials Project"}, "ground_state": {"method": "r²SCAN", "program": "dft", "energy_above_hull_meV_per_atom": 1, "magnetic_order": "none"}, "notes_on_the_results": {"notes": ["The direction of the lowest principal value lies 7° from the normal to a and b.", "The conductivity would be 24% higher without four-phonon scattering, and 2% lower in the relaxation-time approximation.", "Our own correction for the longest sound waves, which phono3py's mesh samples poorly, gives 9% of the conductivity.", "The grains' walls are taken to scatter every phonon. The conductivity in grains includes 0.25 W/(m K) of tunnelling, which was calculated again with the walls' scattering added to the modes' widths. The values by axis within one grain include tunnelling.", "Tunnelling isn't calculated again for the mean values without four-phonon scattering and with one isotope of each element, but is held at 0.25 W/(m K).", "By the fitted force constants, the lowest optical mode at Γ is 68 cm⁻¹, moving the atoms mostly along b, with 46% of its kinetic energy on Zr, 41% on Cu and 13% on S (10% on S2); and the lowest mode of the waves that double the cell, at q = (0, 0, 1/2), is 29 cm⁻¹, moving the atoms mostly along b, with 34% of its kinetic energy on Cu, 33% on S (18% on S2 and 15% on S1) and 31% on Zr. Under 40 cm⁻¹ the fit can be off by tens of cm⁻¹, and can hide a weak instability. A mode can be low because its atoms are heavy, so these shares needn't show which atom is held most loosely.", "At 300 K its phonons are strongly damped. Heat then also shifts their frequencies, which is left out, and can change the value by a third or more.", "A separate calculation of its harmonic spectrum, by frozen waves, found no imaginary mode at its own wavevectors."]}, "run_times": {"this_property": ["Drawing of randomly displaced supercells: 2 s on 4 vCPUs (AMD EPYC).", "r²SCAN single point, 162 runs: from 9 s (27 atoms, 3×3×3 k-mesh) to 30 s (45 atoms, 50 k-points) on 16 vCPUs (AMD EPYC), summing to 47 min.", "phono3py and FourPhonon, phonon Boltzmann transport with three-phonon scattering and randomly sampled four-phonon processes, after a fit of force constants to given forces (9 atoms, 1,050 three-phonon q-points): 8.0 min on 16 vCPUs (AMD EPYC).", "Together these used 15 vCPU-hours."]}}